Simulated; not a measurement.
{"formula": "Sc3IrSi3", "space_group": "Pnma", "property": "plasma frequency and Fermi velocity", "method": {"name": "r²SCAN", "program": "The DFT code and BoltzTraP2 26.3.1", "known_error": "In our tests on 28 metals, its plasma frequencies missed the measured ones by 13% in the median and were mostly too high, most of all in the magnets Fe and FeSn, at 1.7 and 2.6 times the measured."}, "notes": ["BoltzTraP2 interpolated the bands from 1386 irreducible k-points. The sums over the Fermi surface are at 300 K, without spin–orbit coupling. The plasma frequency is Drude's, unscreened. All electrons are taken to have one mean free path λ, which isn't calculated. Correlations that make electrons heavier are left out."], "values": {"plasma_frequency_eV": 1.65, "rms_fermi_velocity_1e5_m_per_s": 1.85, "resistivity_times_mean_free_path_1e-16_ohm_m2": 39.1, "lowest_plasma_frequency_eV": 1.61, "highest_plasma_frequency_eV": 1.72, "resistivity_times_mean_free_path_along_best_axis_1e-16_ohm_m2": 38.0, "resistivity_times_mean_free_path_along_worst_axis_1e-16_ohm_m2": 40.2}, "structure": {"cell": {"a": 11.626, "b": 4.036, "c": 10.161}, "sites": [["Sc", "4c", 0.02, 0.25, 0.1223], ["Sc", "4c", 0.1023, 0.25, 0.419], ["Sc", "4c", 0.2996, 0.25, 0.158], ["Ir", "4c", 0.177, 0.25, 0.8887], ["Si", "4c", 0.0453, 0.25, 0.6936], ["Si", "4c", 0.3217, 0.25, 0.5125], ["Si", "4c", 0.3417, 0.25, 0.7487]], "relaxed_in": "r²SCAN", "starting_structure": "a calculated one from the Materials Project"}, "ground_state": {"method": "r²SCAN", "program": "dft", "energy_above_hull_meV_per_atom": 0, "magnetic_order": "none"}, "notes_on_the_results": {"notes": ["The plasma frequency is 1.72 eV along c, 1.63 along b and 1.61 along a, with a root mean square of 1.65.", "The resistivity times λ is 38.0 × 10⁻¹⁶ Ω m² along b, 39.2 along a and 40.2 along c, with a harmonic mean of 39.1."]}, "run_times": {"this_property": ["r²SCAN single point with band energies, 10 runs (28 atoms, 96 k-points): from 14 s (bands at 40 k-points) to 2.0 min (bands at 693 k-points) on 16 vCPUs (AMD EPYC), summing to 9.9 min.", "BoltzTraP2, band interpolation and Boltzmann transport, 5 runs (28 atoms): from 2 s (9 bands, 90 irreducible k-points) to 11 s (11 bands, 1,386 irreducible k-points) on 4 vCPUs (Intel Xeon), summing to 22 s.", "Together these used 2.7 vCPU-hours."]}}